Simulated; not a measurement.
{"formula": "Y2ScPt3Si4", "space_group": "P-4m2", "property": "electric field gradients and quadrupole couplings", "method": {"name": "r²SCAN", "program": "dft", "known_error": "These runs use's own PAW data, which differ from the ground state's."}, "notes": ["The gradients are for atoms at rest. Vzz is the tensor's principal value of largest size. A coupling is the size of eQVzz/h, for the isotope's tabulated quadrupole moment Q (Stone, IAEA, INDC(NDS)-0833, 2021). A site's number counts its element's sites in the structure's order.", "Spin–orbit coupling is left out, which can move the gradients at and beside Pt. In our tests it moved some heavy elements' by next to nothing, and Bi's in Bi₂Se₃ by over half."], "caution": "Some of these results are doubtful; see the notes after them.", "structure": {"cell": {"a": 4.116, "c": 10.641}, "sites": [["Y", "2g", 0, 0.5, 0.2603], ["Sc", "1a", 0, 0, 0], ["Pt", "1b", 0.5, 0.5, 0], ["Pt", "2g", 0, 0.5, 0.6188], ["Si", "1c", 0.5, 0.5, 0.5], ["Si", "1d", 0, 0, 0.5], ["Si", "2g", 0, 0.5, 0.8453]], "relaxed_in": "r²SCAN", "starting_structure": "a calculated one from the Alexandria database"}, "values": {"sites": {"Y": {"Vzz_1e21_V_per_m2": 3.65, "asymmetry": 0.61}, "Sc": {"Vzz_1e21_V_per_m2": 0.18, "asymmetry": 0.0, "isotope": "45Sc", "quadrupole_coupling_size_MHz": 0.965, "highest_NQR_line_MHz": 0.207}, "Pt1": {"Vzz_1e21_V_per_m2": 4.85, "asymmetry": 0.0, "Vzz_axis": "along c"}, "Pt2": {"Vzz_1e21_V_per_m2": -4.86, "asymmetry": 0.79, "Vzz_axis": "along c (towards a neighbouring Si)"}, "Si1": {"Vzz_1e21_V_per_m2": -2.35, "asymmetry": 0.0}, "Si2": {"Vzz_1e21_V_per_m2": -2.82, "asymmetry": 0.0}, "Si3": {"Vzz_1e21_V_per_m2": 3.62, "asymmetry": 0.99}}}, "ground_state": {"method": "r²SCAN", "program": "dft", "energy_above_hull_meV_per_atom": 89, "magnetic_order": "none"}, "notes_on_the_results": {"notes": ["By Löwdin's projections in the DFT code, Pt1's d orbitals hold 8.94 electrons, and dxy + dx²−y² − (dxz + dyz)/2 − dz² is +0.04, with z along the axis of Vzz; Pt2's d orbitals hold 8.94 electrons, and dxy + dx²−y² − (dxz + dyz)/2 − dz² is −0.04, with z along the axis of Vzz. These counts move charge from anions to cations, so they compare only between sites with like neighbours, and to about 0.03 electron. A positive imbalance makes Vzz more positive, but uneven p orbitals, which aren't counted, often outweigh it.", "The gradient at Pt1 and Pt2 is what is left of large parts that cancel.", "At Y, Sc, Si1, Si2 and Si3, a coarser mesh of k-points may change the gradient by up to a quarter, or by 0.04 × 10²¹ V/m² where it is small.", "We haven't compared a gradient at Pt1 and Pt2 with measurement, so the known error doesn't cover it.", "Where the asymmetry is near 1, Vzz's sign and axis say little."]}, "run_times": {"this_property": ["r²SCAN single point with electric field gradients (10 atoms, 2,250 k-points): 63 s on 4 vCPUs (Intel Xeon).", "r²SCAN single point with electric field gradients on a coarser k-mesh as a check (10 atoms, 968 k-points): 40 s on 4 vCPUs (Intel Xeon).", "r²SCAN single point (10 atoms, 486 k-points): 44 s on 4 vCPUs (Intel Xeon).", "Together these used 9.8 vCPU-minutes."]}}